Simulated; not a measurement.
{"step": "H in the O vacancy + H on a nearby anion → the vacancy + H₂, in a cell of charge +2", "site": "a vacancy of O", "place": "6.6 Å into the amorphous In₃GaZn₂O₈ from interface 2, amorphous In₃GaZn₂O₈ over amorphous Al₂O₃", "stack": "amorphous Al₂O₃ on amorphous In₃GaZn₂O₈", "series": ["the reactions of one O vacancy (at O95, a vacancy of O) in a stack of amorphous Al₂O₃ on amorphous In₃GaZn₂O₈, by the reagent", "the step H in the O vacancy + H on a nearby anion → the vacancy + H₂, in a cell of charge +2, at the O vacancy of amorphous In₃GaZn₂O₈ in a stack of amorphous Al₂O₃ on amorphous In₃GaZn₂O₈, by its depth at interface 2, amorphous In₃GaZn₂O₈ over amorphous Al₂O₃", "H in the O vacancy + H on a nearby anion → the vacancy + H₂, in a cell of charge +2, at the vacancy that O95 leaves in a stack of amorphous Al₂O₃ on amorphous InGa₃Zn₂O₈, and in stacks made from the same glass, by the channel's share of In among In and Ga"], "model": "The clean cell has 270 atoms and is 11.0 × 11.0 Å in the plane. It repeats 15 Å of amorphous In₃GaZn₂O₈ and 12 Å of amorphous Al₂O₃, with no vacuum. The periodic stack has 15 Å of amorphous In₃GaZn₂O₈ and 12 Å of amorphous Al₂O₃, with two abrupt interfaces and no hydrogen. Both glasses were melted and quenched together, with walls to keep their cations from mixing, on the learned potential NEP89, and then annealed on the learned potential PET-MAD, while a restraint kept the layers from polarising along the normal. This one was chosen from 8 that r²SCAN relaxed, by their energies, gaps, built-in fields and odd coordinations. It was quenched as InGaZnO₄, and In then replaced half of the Ga, evenly in depth and on the sites with more neighbours. r²SCAN aged it by keeping whichever of 882 local disturbances lowered it, and relaxed its atoms and its period at a fixed area. The glass rearranged on that replacement, with atoms moving by up to 2.1 Å, so a site may have other neighbours than in the InGaZnO₄ stack. It is one model of many possible local structures.", "method": "Plane-wave PAW DFT in our DFT code, with waves that fade out about a cutoff of 510 eV and end at 561, the one k-point (¼, ¼, ¼) and 0.01 eV of Gaussian smearing. A model of springs sketched routes for this step, with its possible partners and the sides from which they meet. A learned potential followed those, and proposed 4 routes. The meta-GGA r²SCAN took a single point at each one's top, and relaxed the ends of each, with all atoms free in a fixed lattice. It ran a climbing-image nudged elastic band of five inner images on 2 of them, and the one with about the lowest top is given, with a preference for the named bonds and for low ends. That path dipped under an end, so it was run again from the dip. The screened hybrid HSE06 then relaxed that route's ends and band again. The values in the double range-separated hybrid HISS are single points on HSE06's structures. A charge's periodic images are removed by this study's own solution of Komsa and Pasquarello's model for layered dielectrics. A band edge is the bulk's in the same functional, lined up by the potential in its layer. Every functional's start, top and end were solved with a search for lower electronic states. This is one step at one site of one model, and another mechanism can be lower. The energies have no vibrations, tunnelling or temperature.", "known_errors": "Against 10 measured activation energies of H₂'s reaction with dangling bonds and of the H's loss, with zero-point terms, HSE06 was 0.35 eV off on average (16% of their size). That missed our marks, but beat predicting no change between like cases. The others' mean misses were: HISS 0.36 eV (17%), r²SCAN 0.39 eV (18%). At the Si and Ge of a channel, its barriers counted from H₂ in the gas were on average 0.33 eV too low (21%), and its energies to free an H atom 0.48 eV too high (18%). Some of the measured barriers count from H₂ dissolved in the oxide, which could move that first error by 0.1 eV (6%) either way. Those are all in Si, SiGe, SiC or SiO₂, and no other material's, passivant's or step's energy was checked. In 162 cases drawn at random, a wider search from another seed found a top over 0.1 eV lower in r²SCAN for 11, by up to 1.05 eV (65% of its barrier). In 124 cases, VASP's r²SCAN barrier on the same structures differed by 0.01 eV on average (0.9%).", "conventions": "The reaction energy is the end's less the start's. Each is this route's own local minimum, with the reactants or the products side by side, and their lowest form can lie well under it. Atoms keep their numbers in the clean stack, but for added ones and the site's own H, which follow those, and z runs across the layers. Each near atom is given in one periodic image, so a bond may cross the cell's edge. An IAO charge is an atom's charge in our DFT code's intrinsic atomic orbitals. This thin cell's gap is wider than the bulk's, so it can hold a carrier on atoms that it would leave in a thick layer.", "bonds_in_HSE06": {"broken": ["In17–H271", "In23–H271", "Zn58–O238", "O64–H272"], "formed": ["In37–O64", "H271–H272"]}, "barrier_eV": {"HSE06": 1.46, "HISS": 1.5, "r²SCAN": 1.32}, "reverse_barrier_eV": {"HSE06": 0.16, "HISS": 0.17, "r²SCAN": 0.17}, "reaction_energy_eV": {"HSE06": 1.29, "HISS": 1.33, "r²SCAN": 1.15}, "agreement_of_the_functionals": {"spread_of_the_barrier": "0.18 eV, or 12% of HSE06's barrier", "all_give_the_reaction_energy_one_sign": true}, "paths": {"HSE06": {"distance_along_it_angstrom": [0.0, 1.12, 2.34, 3.42, 4.66, 5.45, 6.75], "uncorrected_energy_eV": [0.0, 0.12, 0.35, 1.48, 1.37, 1.35, 1.33], "lengths_angstrom": {"In13–H271": [2.71, 2.69, 2.88, 2.96, 2.85, 3.45, 4.29], "In17–H271": [1.79, 1.77, 1.77, 2.17, 2.52, 2.56, 2.99], "In23–H271": [1.98, 2.02, 2.24, 2.46, 2.47, 2.62, 3.41], "In37–O64": [3.31, 3.11, 2.79, 2.32, 2.32, 2.32, 2.3], "Zn58–O238": [2.03, 2.0, 1.98, 2.11, 2.27, 2.34, 2.67], "Zn60–H271": [3.57, 3.38, 2.84, 2.36, 2.1, 2.07, 2.14], "O64–H272": [0.97, 0.96, 0.96, 1.51, 1.86, 1.89, 1.85], "H271–H272": [2.83, 2.63, 1.64, 0.82, 0.75, 0.75, 0.76]}}, "r²SCAN": {"distance_along_it_angstrom": [0.0, 0.34, 2.01, 2.95, 3.87, 4.22, 5.68], "uncorrected_energy_eV": [0.0, 0.02, 0.34, 1.32, 1.22, 1.2, 1.18], "lengths_angstrom": {"In13–H271": [2.7, 2.69, 2.91, 2.98, 2.97, 3.08, 4.15], "In17–H271": [1.78, 1.78, 1.79, 2.18, 2.52, 2.52, 2.89], "In23–H271": [1.98, 1.98, 2.22, 2.46, 2.49, 2.51, 3.24], "In37–O64": [3.32, 3.26, 2.72, 2.36, 2.3, 2.32, 2.32], "Zn58–O238": [2.01, 2.0, 1.97, 2.08, 2.19, 2.2, 2.36], "Zn60–H271": [3.55, 3.51, 2.76, 2.3, 2.04, 2.04, 2.12], "O64–H272": [0.97, 0.97, 0.97, 1.48, 1.81, 1.84, 1.85], "H271–H272": [2.8, 2.77, 1.6, 0.84, 0.76, 0.75, 0.76]}}}, "hydrogen's_vibrations_in_r²SCAN": {"moving_atoms_with_all_others_held": ["H271", "H272"], "harmonic_modes_per_cm": {"start": [573, 718, 840, 1017, 1669, 3510], "top": ["197i", 357, 775, 1012, 1362, 2837], "end": [236, 474, 610, 769, 825, 4087]}, "zero_point_energy_to_add_eV": {"barrier": {"H": -0.123, "D": -0.087}, "reverse_barrier": {"H": -0.041, "D": -0.029}, "reaction_energy": {"H": -0.082, "D": -0.058}}}, "rates": {"about": "Estimates as (kT/h) exp(−barrier/kT), with any zero-point term above, and with no entropy or tunnelling. They are for atoms that already lie as at that end, so the supply of a reactant isn't in them. A barrier under 0.15 eV has none, nor has a path with no top between its ends, or an end that is held or that lies over a dip. The isotope ratio is from the harmonic partition functions of the modes above. An error of 0.1 eV is a factor of 18 at 125 °C, and of 6 at 400 °C.", "forward at 125 °C": {"log10_per_second": {"HSE06": -4.0, "HISS": -4.5, "r²SCAN": -2.2}, "spread_in_decades": 2.3, "rate_over_that_with_D_for_every_moving_H": 2.9}, "forward at 400 °C": {"log10_per_second": {"HSE06": 3.1, "HISS": 2.8, "r²SCAN": 4.2}, "spread_in_decades": 1.4, "rate_over_that_with_D_for_every_moving_H": 2.0}}, "electrons_in_HSE06": {"gap of amorphous In₃GaZn₂O₈, eV": 2.26, "start": {"iao_charges": {"H271": -0.18, "H272": 0.35, "Zn60": 1.5, "In23": 1.09, "In17": 1.03, "In13": 1.19, "O64": -0.75}, "localised orbitals over the valence edge of amorphous In₃GaZn₂O₈": [{"eV": -0.32, "spin": "both", "filling": 1.0, "largest_shares": {"O258": 0.15, "H271": 0.15, "O238": 0.08, "O243": 0.06}}]}, "top": {"iao_charges": {"H271": -0.1, "H272": 0.14, "Zn60": 1.5, "In23": 1.17, "In17": 1.15, "In13": 1.19, "O64": -0.84}}, "end": {"iao_charges": {"H271": -0.02, "H272": 0.03, "Zn60": 1.51, "In23": 1.16, "In17": 1.15, "In13": 1.18, "O64": -0.82}}}, "ends_in_HSE06": {"start": [{"atom": "H271", "bonds_angstrom": {"In17": 1.789, "In23": 1.978}, "bond_angles_degrees": [111.6]}, {"atom": "H272", "bonds_angstrom": {"O64": 0.967}}, {"atom": "Zn60", "bonds_angstrom": {"O140": 1.98, "O263": 1.986, "O68": 1.986, "O126": 2.054}, "bond_angles_degrees": [102.8, 103.5, 105.9, 113.7, 114.8, 115.7]}, {"atom": "In23", "bonds_angstrom": {"H271": 1.978, "O227": 2.036, "O140": 2.098, "O238": 2.153, "O232": 2.346, "O258": 2.42}}, {"atom": "In17", "bonds_angstrom": {"H271": 1.789, "O131": 2.046, "O75": 2.13, "O243": 2.144, "O238": 2.264, "O64": 2.451}}, {"atom": "In13", "bonds_angstrom": {"O140": 2.075, "O129": 2.108, "O85": 2.165, "O258": 2.184, "O78": 2.305, "O245": 2.315}}, {"atom": "O64", "bonds_angstrom": {"H272": 0.967, "In29": 2.176, "In22": 2.318, "In17": 2.451}, "bond_angles_degrees": [99.7, 100.0, 104.1, 106.9, 119.2, 123.6]}], "end": [{"atom": "H271", "bonds_angstrom": {"H272": 0.756}}, {"atom": "H272", "bonds_angstrom": {"H271": 0.756}}, {"atom": "Zn60", "bonds_angstrom": {"O140": 1.964, "O68": 1.971, "O263": 1.998, "O126": 2.081}, "bond_angles_degrees": [97.2, 103.0, 103.0, 110.9, 114.5, 123.8]}, {"atom": "In23", "bonds_angstrom": {"O227": 2.036, "O238": 2.076, "O140": 2.09, "O258": 2.185, "O232": 2.322}}, {"atom": "In17", "bonds_angstrom": {"O131": 2.062, "O238": 2.095, "O75": 2.107, "O243": 2.157, "O64": 2.179}}, {"atom": "In13", "bonds_angstrom": {"O140": 2.077, "O129": 2.104, "O258": 2.168, "O85": 2.173, "O245": 2.293, "O78": 2.309}}, {"atom": "O64", "bonds_angstrom": {"In29": 2.115, "In17": 2.179, "In22": 2.214, "In37": 2.305}, "bond_angles_degrees": [93.1, 95.2, 97.3, 105.1, 125.5, 126.8]}]}, "near_atoms_in_HSE06_angstrom": {"start": {"H272": [-0.26, -0.87, -0.51], "H271": [-0.3, 1.75, 0.58], "O64": [0.67, -0.8, -0.24], "In17": [1.03, 1.6, -0.62], "Zn60": [-2.53, -1.03, 0.35], "In29": [0.81, -1.59, 1.78], "O245": [0.24, 0.36, 2.57], "O263": [-1.31, -2.12, 1.48], "O238": [-0.7, 2.15, -1.98], "O131": [1.75, 0.59, -2.24], "O126": [-2.08, -0.97, -1.65], "O140": [-2.71, 0.86, 0.92], "In22": [1.84, -1.67, -2.05], "O75": [2.78, 1.56, 0.59], "In23": [-1.96, 2.42, -0.25], "In19": [-0.11, 0.77, -3.42], "In13": [-1.86, 1.32, 2.76], "In37": [3.87, -0.36, 0.45], "O258": [-1.43, 3.3, 1.94], "O261": [2.77, -0.78, 2.22], "O65": [0.35, -1.24, -3.67], "O231": [0.63, -3.36, -1.85], "O243": [1.46, 3.69, -0.5], "In35": [-1.23, -2.81, -2.51], "O203": [3.23, -2.13, -0.44], "Zn50": [0.31, 4.04, 1.12], "O232": [-3.69, 1.44, -1.5], "O91": [-2.54, -3.64, -0.88], "O68": [-4.32, -1.8, 0.75], "O129": [-2.22, -0.34, 4.01], "Zn57": [-4.61, 1.31, 0.2], "Zn58": [-1.24, 3.91, -2.82], "O85": [-0.82, 1.82, 4.59], "O227": [-2.68, 3.96, -1.38], "Zn52": [-4.36, -2.96, -0.77], "O78": [-3.66, 2.3, 3.81]}, "top, those over 0.1 Å from the start": {"H272": [0.0, 0.0, 0.0], "H271": [-0.6, 0.55, 0.1], "O64": [1.28, -0.8, -0.11], "In17": [1.05, 1.71, -0.69], "Zn60": [-2.28, -1.1, 0.21], "O238": [-0.75, 2.1, -1.81], "O126": [-2.14, -1.03, -1.77], "O140": [-2.77, 0.68, 0.94], "O75": [2.67, 1.66, 0.63], "In23": [-2.24, 2.35, -0.26], "In37": [3.51, -0.38, 0.34], "O258": [-1.3, 2.97, 1.51], "O203": [3.46, -2.28, -0.6], "O232": [-3.8, 1.28, -1.47], "O68": [-4.21, -1.75, 0.63], "Zn57": [-4.6, 0.38, 0.06], "O227": [-2.79, 3.9, -1.47], "O78": [-3.65, 2.36, 3.64]}, "end, those over 0.1 Å from the start": {"H272": [-0.3, -0.74, -0.62], "H271": [-0.91, -0.61, -1.04], "O64": [1.46, -0.64, -0.04], "In17": [1.18, 1.46, -0.55], "O238": [-0.64, 1.83, -1.53], "O131": [1.75, 0.61, -2.34], "O126": [-2.63, -1.26, -1.74], "O75": [2.86, 1.66, 0.7], "In23": [-2.12, 2.46, -0.22], "In19": [-0.15, 0.82, -3.33], "In37": [3.7, -0.44, 0.43], "O258": [-1.3, 3.09, 1.71], "O261": [2.85, -0.82, 2.34], "O65": [0.24, -1.24, -3.57], "O231": [0.59, -3.33, -1.76], "O203": [3.51, -2.29, -0.59], "O91": [-2.51, -3.75, -0.85], "O68": [-4.24, -1.88, 0.77], "Zn57": [-4.71, 1.1, 0.06], "Zn58": [-1.17, 4.1, -2.83], "O227": [-2.62, 3.94, -1.53], "Zn52": [-4.28, -2.9, -0.84]}}, "other_routes_in_r²SCAN": ["Its start relaxed to quite another structure.", "Its top lies 0.15 eV over the given one's."], "run_times": ["r²SCAN relaxation in our DFT code (270 atoms): 64 s on 16 vCPUs (AMD EPYC).", "r²SCAN single point with a search for lower states in our DFT code, 4 runs (270 to 271 atoms): 129 to 422 s each on 16 vCPUs (AMD EPYC, Intel Xeon).", "sketches of the reaction's routes from a model of springs: 6 s on 2 vCPUs (AMD EPYC).", "searches for saddles and their ends with a learned potential, and not DFT (271 atoms): 71 s on one shared H100.", "r²SCAN single point in our DFT code, 4 runs (271 atoms): 43 to 128 s each on 16 vCPUs (AMD EPYC, Intel Xeon).", "r²SCAN relaxation of a reaction's end in our DFT code, 10 runs (271 atoms): 65 to 844 s each on 16 vCPUs (AMD EPYC, Intel Xeon).", "r²SCAN elastic band in our DFT code, 3 runs (271 atoms): 912 to 1,961 s each on 16 vCPUs (AMD EPYC, Intel Xeon).", "HSE06 relaxation in our DFT code (270 atoms): 32 s on one H200.", "HSE06 single point with a search for lower states in our DFT code (270 atoms): 598 s on 32 vCPUs (AMD EPYC).", "HSE06 relaxation of a reaction's end in our DFT code, 2 runs (271 atoms): 16 to 17 s each on one H200.", "HSE06 elastic band in our DFT code (271 atoms): 177 s on one H200.", "HSE06 single point with a search for lower states in our DFT code, 3 runs (271 atoms): 35 to 40 s each on one H200.", "HISS single point with a search for lower states in our DFT code, 3 runs (271 atoms): 53 to 60 s each on one H200.", "HISS single point with a search for lower states in our DFT code (270 atoms): 909 s on 32 vCPUs (Intel Xeon).", "r²SCAN displacements of hydrogen in our DFT code, 3 runs (271 atoms): 276 to 439 s each on 16 vCPUs (AMD EPYC, Intel Xeon)."]}